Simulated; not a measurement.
{"formula": "HfNb2Mo", "space_group": "P4/mmm", "property": "relaxed structure and formation energy", "method": {"name": "r²SCAN", "program": "dft", "known_error": "On alloys and other crystals with few anions or none in our tests, it missed measured formation enthalpies by 0.05 eV per atom and volumes by 1.5% on average. Its competing phases and elements may have used any of our builds. Put on one zero, their energies agreed within 0.13 meV per atom in nine of ten, but about one magnetic run in fifty ended in another state."}, "notes": ["A learned potential took the relaxation's first steps, and DFT finished it. No distortion of lower symmetry was looked for, except any that an order of spins or orbitals brings, so the crystal may be unstable against one.", "The values with spin–orbit coupling rest on a further run, with no atom moved. All the others leave it out.", "The hull is built from a list of measured and predicted phases of these elements, in the same method. Most of those were relaxed by a learned potential and then loosely by DFT, which in a few left the potential's cell as it was.", "In our tests the cohesive energies of 22 transition metals missed by 0.4 eV per atom on average, and a compound carries its elements' errors in proportion.", "The states at the Fermi level are averaged over about 0.1 eV.", "The formation energy is relative to hcp Hf, bcc Nb and bcc Mo."], "structure": {"cell": {"a": 3.25, "c": 6.943}, "sites": [["Hf", "1a", 0, 0, 0], ["Nb", "2h", 0.5, 0.5, 0.2774], ["Mo", "1b", 0, 0, 0.5]], "relaxed_in": "r²SCAN", "before_relaxation": {"source": "a calculated one from the Alexandria database", "space_group": "P4/mmm", "cell": {"a": 3.261, "c": 6.943}, "sites": [["Hf", "1a", 0, 0, 0], ["Nb", "2h", 0.5, 0.5, 0.2745], ["Mo", "1b", 0, 0, 0.5]]}}, "values": {"formation_energy_eV_per_atom": -0.017, "energy_above_hull_meV_per_atom": 58, "cohesive_energy_eV_per_atom": 6.23, "band_gap_eV": 0.0, "states_at_fermi_level_per_eV_per_atom": 1.19, "unenhanced_sommerfeld_coefficient_mJ_per_K2_per_mol_of_atoms": 2.8, "density_g_per_cm3": 10.42, "volume_Å3_per_atom": 18.33, "magnetic_order": "none", "formation_energy_with_spin_orbit_eV_per_atom": -0.02, "band_gap_with_spin_orbit_eV": 0.0, "states_at_fermi_level_with_spin_orbit_per_eV_per_atom": 1.2, "dimensions_of_bonding": 3, "is_polar": false, "nearest_neighbours_Å": {"Nb–Mo": 2.77, "Hf–Nb": 3.0}, "neighbours": {"Hf": "8 Nb at 3.00 Å, 4 Hf at 3.25 Å and 2 Mo at 3.47 Å", "Nb": "4 Mo at 2.77 Å, 4 Hf at 3.00 Å and 5 Nb (1 at 3.09 and 4 at 3.25 Å)", "Mo": "8 Nb at 2.77 Å, 4 Mo at 3.25 Å and 2 Hf at 3.47 Å"}, "lowest_mixture_of_other_formulas": [{"formula": "Nb2Mo", "space_group": "I4/mmm", "share_of_atoms": 0.75, "formation_energy_eV_per_atom": -0.1, "structure_is_from": "Alexandria"}, {"formula": "Hf", "share_of_atoms": 0.25}], "energy_above_that_mixture_meV_per_atom": 58}, "notes_on_the_results": {"notes": ["Another structure of this formula, one from Alexandria in space group Immm, lies 38 meV per atom below the crystal. That structure has a formation energy of −0.055 eV per atom and 18.2 Å³ per atom, and is listed with 4 atoms in its primitive cell. On its own mesh of k-points, that structure's gap is zero in r²SCAN.", "No lower state came from starting with parallel or opposed spins."]}, "run_times": {"relaxation_and_ground_state": ["The learned potential PET-MAD, first guess at the structure, which DFT may not use (4 atoms): 12 s on 4 vCPUs (AMD EPYC).", "r²SCAN single point, 17 runs: from 6 s (4 atoms, 432 k-points, light settings) to 21 s (8 atoms, 256 k-points, spin-polarised, light settings) on 4 vCPUs (Intel Xeon), summing to 3.1 min.", "r²SCAN relaxation (4 atoms, 512 k-points, 5 steps): 12 s on 4 vCPUs (Intel Xeon).", "r²SCAN relaxation (4 atoms, 2,800 k-points, 5 steps): 8 s on 16 vCPUs (AMD EPYC).", "r²SCAN single point with band energies (4 atoms, 576 k-points, bands at 270 k-points): 14 s on 4 vCPUs (Intel Xeon).", "r²SCAN single point with density of states (4 atoms, 2,000 k-points): 14 s on 4 vCPUs (Intel Xeon).", "r²SCAN+SOC single point with density of states (4 atoms, 2,000 k-points): 17 s on 16 vCPUs (AMD EPYC).", "Together these used 23 vCPU-minutes."]}}